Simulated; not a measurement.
{"series": "Ions by the loss of Cl from NbClₙ, in the gas", "what_changes": "the number of Cl ligands, n", "about": "These values are gathered from the members' own records, and the series may have further members that aren't given here. A pair of members is compared in the methods that have both. The methods disagree on it if two put it in opposite orders, each by more than any stated margin, and it's otherwise too close to tell if one is within that margin. Signs are counted likewise. A percentage is null where the mean size is within the margin. Agreement between methods doesn't show that they're right.", "quantities": [{"quantity": "the threshold at 0 K of dissociative attachment, with the electron on what is lost, in eV", "methods_and_checks": ["A threshold is the least energy that an electron has to bring for the parts at rest, with no barrier or resonance calculated, and a negative one means that the step gives out energy. Single points in PySCF, in a triple-zeta basis with diffuse functions (quadruple zeta for CCSD(T)), on ωB97X-D3(BJ) structures, with a shared spin–orbit shift and, unless the value is vertical, zero-point energy. A member may never have been made. Each ion has the lowest form that any start reached. Other isomers weren't searched for, and may lie lower. Thresholds of attachment aren't checked against measurements."], "members": [{"member": "e⁻ + NbCl → Nb + Cl⁻", "ωB97M-V": 0.95, "PBE0-D3(BJ)": 0.94, "r²SCAN-D4": 0.94, "B2GP-PLYP-D3(BJ)": 1.07, "CCSD(T)": 0.99}, {"member": "e⁻ + NbCl2 → NbCl + Cl⁻", "ωB97M-V": 1.42, "PBE0-D3(BJ)": 1.43, "r²SCAN-D4": 1.42, "B2GP-PLYP-D3(BJ)": 1.6, "CCSD(T)": 1.6}, {"member": "e⁻ + NbCl3 → NbCl2 + Cl⁻", "ωB97M-V": 0.73, "PBE0-D3(BJ)": 0.77, "r²SCAN-D4": 0.82, "B2GP-PLYP-D3(BJ)": 0.8, "CCSD(T)": 0.73}, {"member": "e⁻ + NbCl4 → NbCl3 + Cl⁻", "ωB97M-V": 0.47, "PBE0-D3(BJ)": 0.6, "r²SCAN-D4": 0.68, "B2GP-PLYP-D3(BJ)": 0.68, "CCSD(T)": 0.57}, {"member": "e⁻ + NbCl5 → NbCl4 + Cl⁻", "ωB97M-V": -0.86, "PBE0-D3(BJ)": -0.63, "r²SCAN-D4": -0.45, "B2GP-PLYP-D3(BJ)": -0.5, "CCSD(T)": -0.64}], "agreement": {"margin": 0.05, "all methods": {"on_each_member's_sign": {"agree": 5, "disagree": 0}, "on_each_pair's_order": {"agree": 10, "disagree": 0}}, "PBE0-D3(BJ) against ωB97M-V": {"on_each_member's_sign": {"agree": 5, "disagree": 0}, "on_each_pair's_order": {"agree": 10, "disagree": 0}, "mean_difference": 0.08, "mean_absolute_difference_as_percent_of_the_mean_size": 9.5, "mean_absolute_difference_in_changes_between_members_as_percent_of_their_mean_size": 11.9}, "r²SCAN-D4 against ωB97M-V": {"on_each_member's_sign": {"agree": 5, "disagree": 0}, "on_each_pair's_order": {"agree": 10, "disagree": 0}, "mean_difference": 0.14, "mean_absolute_difference_as_percent_of_the_mean_size": 16.3, "mean_absolute_difference_in_changes_between_members_as_percent_of_their_mean_size": 20.8}, "B2GP-PLYP-D3(BJ) against ωB97M-V": {"on_each_member's_sign": {"agree": 5, "disagree": 0}, "on_each_pair's_order": {"agree": 10, "disagree": 0}, "mean_difference": 0.188, "mean_absolute_difference_as_percent_of_the_mean_size": 21.2, "mean_absolute_difference_in_changes_between_members_as_percent_of_their_mean_size": 13.3}, "CCSD(T) against ωB97M-V": {"on_each_member's_sign": {"agree": 5, "disagree": 0}, "on_each_pair's_order": {"agree": 10, "disagree": 0}, "mean_difference": 0.108, "mean_absolute_difference_as_percent_of_the_mean_size": 12.2, "mean_absolute_difference_in_changes_between_members_as_percent_of_their_mean_size": 11.5}}}, {"quantity": "the threshold at 0 K of dissociative ionisation, in eV", "methods_and_checks": ["A threshold is the least energy that an electron has to bring for the parts at rest, with no barrier or resonance calculated, and a negative one means that the step gives out energy. Single points in PySCF, in a triple-zeta basis with diffuse functions (quadruple zeta for CCSD(T)), on ωB97X-D3(BJ) structures, with a shared spin–orbit shift and, unless the value is vertical, zero-point energy. A member may never have been made. Each ion has the lowest form that any start reached. Other isomers weren't searched for, and may lie lower. The check that follows covers only the members that are marked as within it. On 16 measured thresholds of dissociative ionisation (of halomethanes, three hydrides and three carbonyls), ωB97M-V is off by a mean of 0.25 eV (2.1%), which passes the limit of 3% that was set beforehand, as do its trends."], "members": [{"member": "e⁻ + NbCl → Nb⁺ + Cl + 2 e⁻", "note": "One determinant may give only part of the spin–orbit lowering of the free Nb⁺, so thresholds that produce it may be too high.", "ωB97M-V": 11.12, "PBE0-D3(BJ)": 11.33, "r²SCAN-D4": 11.58, "B2GP-PLYP-D3(BJ)": 11.24, "CCSD(T)": 11.28}, {"member": "e⁻ + NbCl2 → NbCl⁺ + Cl + 2 e⁻", "ωB97M-V": 12.17, "PBE0-D3(BJ)": 12.21, "r²SCAN-D4": 12.3, "B2GP-PLYP-D3(BJ)": 12.22, "CCSD(T)": 12.26}, {"member": "e⁻ + NbCl3 → NbCl2⁺ + Cl + 2 e⁻", "ωB97M-V": 12.34, "PBE0-D3(BJ)": 12.34, "r²SCAN-D4": 12.39, "B2GP-PLYP-D3(BJ)": 12.34, "CCSD(T)": 12.38}, {"member": "e⁻ + NbCl4 → NbCl3⁺ + Cl + 2 e⁻", "ωB97M-V": 12.16, "PBE0-D3(BJ)": 12.13, "r²SCAN-D4": 12.11, "B2GP-PLYP-D3(BJ)": 12.09, "CCSD(T)": 12.08}, {"member": "e⁻ + NbCl5 → NbCl4⁺ + Cl + 2 e⁻", "ωB97M-V": 10.65, "PBE0-D3(BJ)": 10.66, "r²SCAN-D4": 10.71, "B2GP-PLYP-D3(BJ)": 10.63, "CCSD(T)": 10.62}], "agreement": {"margin": 0.05, "all methods": {"on_each_member's_sign": {"agree": 5, "disagree": 0}, "on_each_pair's_order": {"agree": 9, "disagree": 0, "too_close_to_tell": 1}}, "PBE0-D3(BJ) against ωB97M-V": {"on_each_member's_sign": {"agree": 5, "disagree": 0}, "on_each_pair's_order": {"agree": 9, "disagree": 0, "too_close_to_tell": 1}, "mean_difference": 0.046, "mean_absolute_difference_as_percent_of_the_mean_size": 0.5, "mean_absolute_difference_in_changes_between_members_as_percent_of_their_mean_size": 11.7}, "r²SCAN-D4 against ωB97M-V": {"on_each_member's_sign": {"agree": 5, "disagree": 0}, "on_each_pair's_order": {"agree": 9, "disagree": 0, "too_close_to_tell": 1}, "mean_difference": 0.13, "mean_absolute_difference_as_percent_of_the_mean_size": 1.3, "mean_absolute_difference_in_changes_between_members_as_percent_of_their_mean_size": 24.8}, "B2GP-PLYP-D3(BJ) against ωB97M-V": {"on_each_member's_sign": {"agree": 5, "disagree": 0}, "on_each_pair's_order": {"agree": 9, "disagree": 0, "too_close_to_tell": 1}, "mean_difference": 0.016, "mean_absolute_difference_as_percent_of_the_mean_size": 0.4, "mean_absolute_difference_in_changes_between_members_as_percent_of_their_mean_size": 10.2}, "CCSD(T) against ωB97M-V": {"on_each_member's_sign": {"agree": 5, "disagree": 0}, "on_each_pair's_order": {"agree": 9, "disagree": 0, "too_close_to_tell": 1}, "mean_difference": 0.036, "mean_absolute_difference_as_percent_of_the_mean_size": 0.7, "mean_absolute_difference_in_changes_between_members_as_percent_of_their_mean_size": 13.5}}}, {"quantity": "the threshold at 0 K of dissociative attachment, with the electron on what remains, in eV", "methods_and_checks": ["A threshold is the least energy that an electron has to bring for the parts at rest, with no barrier or resonance calculated, and a negative one means that the step gives out energy. Single points in PySCF, in a triple-zeta basis with diffuse functions (quadruple zeta for CCSD(T)), on ωB97X-D3(BJ) structures, with a shared spin–orbit shift and, unless the value is vertical, zero-point energy. A member may never have been made. Each ion has the lowest form that any start reached. Other isomers weren't searched for, and may lie lower. Thresholds of attachment aren't checked against measurements."], "members": [{"member": "e⁻ + NbCl → Nb⁻ + Cl", "note": "One determinant may give only part of the spin–orbit lowering of the free Nb⁻, so thresholds that produce it may be too high.", "ωB97M-V": 3.83, "PBE0-D3(BJ)": 3.97, "r²SCAN-D4": 4.04, "B2GP-PLYP-D3(BJ)": 3.9, "CCSD(T)": 3.66}, {"member": "e⁻ + NbCl2 → NbCl⁻ + Cl", "note": "The quartet of NbCl⁻ lies too close to its sextet to be sure of its spin.", "ωB97M-V": 3.99, "PBE0-D3(BJ)": 3.84, "r²SCAN-D4": 3.83, "B2GP-PLYP-D3(BJ)": 4.15, "CCSD(T)": 4.05}, {"member": "e⁻ + NbCl3 → NbCl2⁻ + Cl", "note": "The methods disagree on the spin of NbCl2⁻: the quintet is lower in PBE0-D3(BJ) and r²SCAN-D4, by up to 0.48 eV. The relaxed NbCl2⁻ is taken as the triplet in every method. The methods disagree on the spin of NbCl2⁻: the singlet is lower in r²SCAN-D4, by up to 0.03 eV. The relaxed NbCl2⁻ is taken as the triplet in every method.", "ωB97M-V": 2.85, "PBE0-D3(BJ)": 3.21, "r²SCAN-D4": 3.46, "B2GP-PLYP-D3(BJ)": 3.0, "CCSD(T)": 2.88}, {"member": "e⁻ + NbCl4 → NbCl3⁻ + Cl", "ωB97M-V": 1.89, "PBE0-D3(BJ)": 2.01, "r²SCAN-D4": 2.23, "B2GP-PLYP-D3(BJ)": 2.13, "CCSD(T)": 1.98}, {"member": "e⁻ + NbCl5 → NbCl4⁻ + Cl", "note": "CCSD(T) is unsure, since its triples move it by 0.77 eV for this value.", "ωB97M-V": 0.03, "PBE0-D3(BJ)": 0.34, "r²SCAN-D4": 0.69, "B2GP-PLYP-D3(BJ)": 0.51, "CCSD(T)": 0.3}], "agreement": {"margin": 0.05, "all methods": {"on_each_member's_sign": {"agree": 4, "disagree": 0, "too_close_to_tell": 1}, "on_each_pair's_order": {"agree": 9, "disagree": 1}}, "PBE0-D3(BJ) against ωB97M-V": {"on_each_member's_sign": {"agree": 4, "disagree": 0, "too_close_to_tell": 1}, "on_each_pair's_order": {"agree": 9, "disagree": 1}, "mean_difference": 0.156, "mean_absolute_difference_as_percent_of_the_mean_size": 8.6, "mean_absolute_difference_in_changes_between_members_as_percent_of_their_mean_size": 12.3}, "r²SCAN-D4 against ωB97M-V": {"on_each_member's_sign": {"agree": 4, "disagree": 0, "too_close_to_tell": 1}, "on_each_pair's_order": {"agree": 9, "disagree": 1}, "mean_difference": 0.332, "mean_absolute_difference_as_percent_of_the_mean_size": 15.7, "mean_absolute_difference_in_changes_between_members_as_percent_of_their_mean_size": 20.7}, "B2GP-PLYP-D3(BJ) against ωB97M-V": {"on_each_member's_sign": {"agree": 4, "disagree": 0, "too_close_to_tell": 1}, "on_each_pair's_order": {"agree": 10, "disagree": 0}, "mean_difference": 0.22, "mean_absolute_difference_as_percent_of_the_mean_size": 8.7, "mean_absolute_difference_in_changes_between_members_as_percent_of_their_mean_size": 9.2}, "CCSD(T) against ωB97M-V": {"on_each_member's_sign": {"agree": 4, "disagree": 0, "too_close_to_tell": 1}, "on_each_pair's_order": {"agree": 10, "disagree": 0}, "mean_difference": 0.056, "mean_absolute_difference_as_percent_of_the_mean_size": 4.9, "mean_absolute_difference_in_changes_between_members_as_percent_of_their_mean_size": 9.5}}}]}